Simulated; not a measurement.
{"material": "amorphous SiO₂/largely crystalline HfO₂ with an oxide layer of 50% Ca and 50% Nb, at 3.6×10¹⁴ cations/cm²", "family": "thinner and thicker dipole layers between amorphous silica and largely crystalline hafnia", "design": {"dopant": "Ca", "codopant": "Nb", "share": 50, "cations": 4}, "added_cations_1e14_per_cm2": {"Ca": 1.81, "Nb": 1.81}, "method": "Learned potentials made this structure. NEP89 quenched the two films, and PET-MAD relaxed them, and then, with every mass set to 25 u, melted the middle of the stack at 5000 K, held it at 3200 K for 4.5 ps, cooled it to 1400 K in 9 ps and then to 100 K, and relaxed it. r²SCAN at 500 eV (PAW, Γ point, dipole correction) then relaxed it for up to 12 steps, towards 0.12 eV/Å. Atoms tagged 0 stayed where the potentials put them, and those tagged 2 moved as one body. The undoped stacks' and crystalline oxides' values were calculated beforehand in the DFT code, with the same PAW files. A threshold shift is the vacuum step of a blank, which is the same stack with a layer of HfO₂, less this stack's. The blank's layer has as many cations as this one. What HSE06 adds to the blank is taken from a blank with eight. No cell was tested for whether bonds still join the silica to the hafnia.", "check_against_measurements": "At this dose the method failed its check. With La, Al and Y, mean shifts from the blank were 0.165 V off, where predicting no shift gives 0.166, though the three came out in the measured order. From the stack with no layer, which wasn't the check's zero, they were 0.05 V off. The measured values were interpolated or scaled from other doses, and the other elements and quantities are unchecked at this one. No measured shift was compared for Ca. No measured shift was compared for Nb.", "limits": "There is no silicon channel, gate metal or fixed charge, and the layer was put at the interface by hand. The potentials have no explicit long-range electrostatics. PET-MAD's energies favour large dipoles more than r²SCAN's do, so it probably exaggerates differences between layers. The slab's free faces can set its gap. The melt's height is fixed by an assumed volume for each oxide, which the added thickness mostly repeats.", "note": "This is one small glass. Its step scatters from glass to glass by 0.6 to 1.2 V, depending on the layer, so only the mean of many is a prediction. A state's shares are as the DFT code divides it among the atoms, and another division would give other shares.", "zero_of_the_shifts": "The blank only adds HfO₂ to HfO₂, which should shift nothing, yet its vacuum step lies 0.21 ± 0.05 V from that of the stack with no layer, for an unknown cause. So the zero of these shifts is unsure by about that much, and those from the blank were mostly more negative than the measured ones.", "threshold_shift_of_all_cells_V": {"mean": -0.224, "standard_error": 0.067, "cells": 128, "mean_from_the_stack_with_no_layer": -0.011}, "r2SCAN": {"vacuum_step_hafnia_less_silica_eV": -1.466, "slab_gap_eV": 3.457, "highest_filled_state_shares": {"Si": 0.03, "O": 0.95, "Hf": 0.02, "Ca": 0.0, "Nb": 0.0}, "lowest_empty_state_shares": {"Si": 0.03, "O": 0.29, "Hf": 0.0, "Ca": 0.01, "Nb": 0.67}, "threshold_shift_V": 0.399, "largest_force_left_eV_per_angstrom": 0.105, "dopants": {"Ca": {"effective_coordination_number": 3.93, "oxygen_bond_angstrom": 2.316, "share_of_its_oxygens_on_Si": 1.0, "share_of_its_oxygens_on_Hf": 0.25}, "Nb": {"effective_coordination_number": 4.65, "oxygen_bond_angstrom": 1.922, "share_of_its_oxygens_on_Si": 0.7, "share_of_its_oxygens_on_Hf": 0.4}}, "Si_O_Si_bridges": 41, "oxygens_on_one_Si": 14, "O_O_bonds": 0}, "structure_from_the_learned_potentials": {"cell_angstrom": [10.5, 10.5, 28.0], "elements": "Si Si Si O O Si O Si O O O O O Si O Si O Si O O O Si O O Si O O O O O Si Si Si O Si Si O Si O O O O Si O Si O O O O O Si Si O O O Si Si O O O Si O O Si O O O O O O O O Hf O O O Hf O O O O O O O O O O O Hf Hf O O O O Hf O Hf Hf Hf Hf Hf O O O O Hf O Hf O Hf Hf O O O O Hf O O Hf O Hf Hf Hf O O Hf Hf O Hf Hf O O O O Hf O O O O O O O O O Ca Nb Ca O O O O O O O Nb", "tags": "10000010011110101010001000001111110011000001101000111111111011110110100012221221221222211111122111212121121212221121112221122111221221211122122111111111111", "positions_angstrom": [[6.026, 9.094, 11.63], [4.351, 6.326, 8.929], [2.448, 8.462, 8.08], [2.838, 4.144, 6.24], [7.627, 9.33, 5.382], [5.653, 1.527, 7.829], [5.222, 0.726, 9.116], [7.677, 0.293, 6.076], [6.146, 0.677, 6.51], [2.929, 9.705, 13.319], [8.816, 7.278, 12.713], [3.901, 6.197, 10.478], [0.058, 6.431, 17.06], [7.079, 5.138, 6.182], [7.429, 9.847, 11.236], [1.261, 4.443, 6.49], [1.798, 3.567, 10.309], [0.442, 7.311, 6.43], [4.689, 9.41, 10.767], [1.574, 8.473, 6.696], [0.241, 3.421, 5.688], [9.214, 2.897, 6.005], [2.572, 5.176, 12.664], [8.537, 1.519, 5.346], [8.112, 7.9, 6.012], [5.745, 7.101, 8.77], [7.882, 7.853, 7.633], [10.353, 6.924, 7.881], [9.708, 3.816, 10.379], [9.821, 10.302, 12.12], [0.103, 7.502, 9.408], [9.042, 10.058, 10.738], [7.813, 6.616, 11.589], [0.451, 6.07, 10.156], [7.291, 6.694, 8.622], [4.309, 4.074, 6.918], [9.19, 8.19, 15.096], [8.782, 6.821, 14.348], [3.362, 9.729, 8.428], [4.557, 2.524, 7.231], [8.149, 4.062, 5.621], [8.451, 0.153, 7.494], [8.473, 1.536, 8.363], [9.583, 8.661, 10.016], [3.983, 10.481, 9.756], [7.405, 5.312, 7.774], [1.471, 8.374, 9.363], [3.285, 7.091, 7.994], [7.002, 2.208, 8.432], [9.685, 7.836, 5.578], [4.265, 9.674, 14.146], [9.189, 4.032, 11.942], [8.131, 6.579, 9.984], [4.962, 5.931, 12.824], [8.675, 2.756, 12.85], [9.131, 2.498, 14.423], [2.875, 2.682, 11.134], [9.022, 0.9, 9.785], [2.272, 2.446, 12.647], [4.376, 4.826, 8.353], [3.923, 5.234, 11.784], [6.456, 7.523, 11.612], [4.18, 3.668, 11.307], [0.581, 4.48, 9.706], [0.984, 4.418, 8.109], [3.108, 1.168, 10.501], [5.704, 9.53, 13.188], [9.368, 2.627, 7.603], [8.965, 0.953, 14.958], [7.318, 6.586, 5.448], [1.026, 5.926, 5.852], [5.529, 4.662, 5.993], [1.384, 9.905, 18.49], [3.807, 6.394, 20.832], [6.294, 1.147, 22.591], [3.807, 9.893, 20.833], [6.29, 2.91, 18.529], [6.336, 6.394, 20.634], [1.089, 6.39, 20.655], [5.143, 4.74, 18.892], [6.293, 4.645, 22.588], [3.495, 1.14, 22.652], [2.797, 9.76, 16.96], [8.734, 8.141, 22.654], [1.049, 4.64, 22.611], [6.294, 8.15, 22.584], [9.063, 2.887, 20.84], [4.788, 4.802, 15.152], [6.71, 9.898, 18.54], [3.947, 8.136, 17.388], [5.221, 8.038, 19.001], [10.418, 4.688, 18.996], [2.821, 6.482, 16.992], [6.336, 9.9, 20.63], [2.346, 6.391, 22.235], [0.074, 9.917, 16.974], [1.365, 6.353, 18.514], [9.228, 4.768, 16.849], [10.181, 1.138, 21.134], [9.276, 1.001, 17.092], [7.587, 9.892, 22.219], [2.484, 8.142, 18.842], [1.09, 9.892, 20.654], [7.656, 1.404, 18.282], [2.246, 4.218, 15.383], [2.345, 2.889, 22.234], [8.366, 3.333, 15.566], [10.178, 4.638, 21.137], [8.063, 9.824, 17.006], [7.587, 6.391, 22.221], [2.346, 9.891, 22.235], [9.063, 9.889, 20.838], [10.481, 8.197, 18.972], [2.407, 1.38, 18.172], [6.338, 2.89, 20.632], [1.097, 2.902, 18.582], [0.281, 2.543, 14.333], [5.185, 1.068, 18.967], [7.586, 2.888, 22.22], [3.494, 8.141, 22.651], [4.925, 4.643, 21.115], [3.932, 4.765, 17.028], [6.654, 6.38, 18.475], [1.091, 2.885, 20.652], [3.809, 2.892, 20.836], [9.247, 8.14, 17.286], [4.108, 0.864, 17.044], [8.049, 6.483, 16.998], [4.924, 8.145, 21.113], [4.926, 1.143, 21.114], [5.348, 9.749, 17.141], [1.05, 8.142, 22.612], [8.733, 4.638, 22.652], [4.395, 8.183, 15.014], [10.179, 8.141, 21.137], [7.627, 4.386, 18.189], [10.421, 1.066, 18.99], [10.294, 2.87, 17.088], [1.05, 1.142, 22.611], [8.736, 1.137, 22.653], [5.341, 6.498, 16.876], [9.064, 6.39, 20.842], [3.493, 4.642, 22.65], [9.49, 5.516, 14.884], [8.225, 9.76, 13.753], [1.518, 3.968, 13.748], [1.163, 0.452, 13.299], [7.879, 5.033, 11.948], [4.42, 0.497, 15.072], [7.108, 6.692, 14.471], [2.411, 4.418, 18.36], [0.002, 4.613, 12.693], [4.842, 2.835, 17.067], [7.754, 8.126, 18.814], [5.3, 6.441, 14.614]]}, "structure_after_r2SCAN": {"cell_angstrom": [10.5, 10.5, 28.0], "elements": "Si Si Si O O Si O Si O O O O O Si O Si O Si O O O Si O O Si O O O O O Si Si Si O Si Si O Si O O O O Si O Si O O O O O Si Si O O O Si Si O O O Si O O Si O O O O O O O O Hf O O O Hf O O O O O O O O O O O Hf Hf O O O O Hf O Hf Hf Hf Hf Hf O O O O Hf O Hf O Hf Hf O O O O Hf O O Hf O Hf Hf Hf O O Hf Hf O Hf Hf O O O O Hf O O O O O O O O O Ca Nb Ca O O O O O O O Nb", "tags": "10000010011110101010001000001111110011000001101000111111111011110110100012221221221222211111122111212121121212221121112221122111221221211122122111111111111", "positions_angstrom": [[6.07, 8.979, 11.537], [4.351, 6.326, 8.929], [2.448, 8.462, 8.08], [2.838, 4.144, 6.24], [7.627, 9.33, 5.382], [5.653, 1.527, 7.829], [5.193, 0.764, 9.129], [7.677, 0.293, 6.076], [6.146, 0.677, 6.51], [2.959, 9.348, 13.019], [8.962, 7.004, 12.528], [3.797, 6.185, 10.443], [0.039, 6.155, 16.861], [7.079, 5.138, 6.182], [7.454, 9.752, 11.157], [1.261, 4.443, 6.49], [1.667, 3.43, 10.259], [0.442, 7.311, 6.43], [4.749, 9.333, 10.671], [1.574, 8.473, 6.696], [0.241, 3.421, 5.688], [9.214, 2.897, 6.005], [2.434, 5.12, 12.636], [8.537, 1.519, 5.346], [8.112, 7.9, 6.012], [5.745, 7.101, 8.77], [7.882, 7.853, 7.633], [10.353, 6.924, 7.881], [9.556, 3.723, 10.104], [9.825, 10.208, 12.091], [0.119, 7.453, 9.411], [9.057, 10.01, 10.692], [7.826, 6.448, 11.496], [0.42, 6.005, 10.145], [7.291, 6.694, 8.622], [4.309, 4.074, 6.918], [9.231, 7.865, 14.908], [8.962, 6.486, 14.124], [3.362, 9.729, 8.428], [4.557, 2.524, 7.231], [8.149, 4.062, 5.621], [8.451, 0.153, 7.494], [8.473, 1.536, 8.363], [9.605, 8.635, 9.967], [3.99, 10.452, 9.757], [7.405, 5.312, 7.774], [1.492, 8.325, 9.377], [3.285, 7.091, 7.994], [7.002, 2.208, 8.432], [9.685, 7.836, 5.578], [4.245, 9.371, 13.928], [9.038, 3.822, 11.674], [8.192, 6.546, 9.922], [4.902, 5.847, 12.696], [8.544, 2.545, 12.586], [8.998, 2.365, 14.171], [2.781, 2.633, 11.112], [9.03, 0.878, 9.776], [2.176, 2.428, 12.616], [4.376, 4.826, 8.353], [3.78, 5.194, 11.729], [6.513, 7.411, 11.576], [4.063, 3.644, 11.232], [0.505, 4.419, 9.663], [0.984, 4.418, 8.109], [3.073, 1.085, 10.552], [5.744, 9.378, 13.093], [9.368, 2.627, 7.603], [8.751, 0.871, 14.807], [7.318, 6.586, 5.448], [1.026, 5.926, 5.852], [5.529, 4.662, 5.993], [1.327, 9.584, 18.217], [3.751, 6.079, 20.543], [6.238, 0.833, 22.302], [3.751, 9.578, 20.545], [6.216, 2.611, 18.248], [6.28, 6.079, 20.345], [1.033, 6.075, 20.366], [5.089, 4.424, 18.607], [6.237, 4.33, 22.299], [3.439, 0.825, 22.363], [2.738, 9.445, 16.708], [8.678, 7.827, 22.365], [0.993, 4.326, 22.322], [6.238, 7.836, 22.295], [9.008, 2.572, 20.551], [4.841, 4.504, 14.875], [6.639, 9.582, 18.252], [3.91, 7.837, 17.102], [5.174, 7.741, 18.713], [10.348, 4.36, 18.697], [2.813, 6.169, 16.734], [6.28, 9.586, 20.341], [2.29, 6.076, 21.946], [0.016, 9.614, 16.699], [1.375, 6.038, 18.257], [9.226, 4.478, 16.66], [10.125, 0.824, 20.846], [9.208, 0.673, 16.865], [7.531, 9.577, 21.93], [2.443, 7.829, 18.57], [1.035, 9.577, 20.365], [7.576, 1.085, 18.012], [2.218, 3.911, 15.279], [2.29, 2.575, 21.945], [8.282, 3.363, 15.207], [10.122, 4.324, 20.848], [7.997, 9.5, 16.707], [7.531, 6.077, 21.932], [2.29, 9.576, 21.946], [9.007, 9.575, 20.549], [10.434, 7.928, 18.716], [2.323, 1.078, 17.887], [6.282, 2.575, 20.343], [1.024, 2.587, 18.296], [0.147, 2.399, 14.12], [5.115, 0.763, 18.688], [7.53, 2.573, 21.932], [3.438, 7.826, 22.362], [4.869, 4.329, 20.826], [3.825, 4.409, 16.678], [6.611, 6.046, 18.2], [1.035, 2.57, 20.363], [3.753, 2.578, 20.547], [9.206, 7.832, 17.051], [4.028, 0.571, 16.786], [8.039, 6.153, 16.732], [4.868, 7.83, 20.824], [4.87, 0.828, 20.826], [5.291, 9.467, 16.847], [0.994, 7.828, 22.323], [8.677, 4.323, 22.363], [4.447, 7.902, 14.791], [10.124, 7.826, 20.848], [7.579, 4.075, 17.952], [10.358, 0.757, 18.718], [10.174, 2.542, 16.815], [0.994, 0.828, 22.323], [8.68, 0.823, 22.364], [5.343, 6.216, 16.59], [9.008, 6.076, 20.553], [3.437, 4.328, 22.361], [9.889, 5.269, 14.621], [8.253, 9.532, 13.688], [1.282, 3.941, 13.671], [1.327, 0.29, 13.012], [7.751, 4.85, 11.745], [4.243, 0.23, 14.823], [7.299, 6.207, 14.234], [2.35, 4.1, 18.104], [-0.108, 4.372, 12.345], [4.784, 2.518, 16.778], [7.694, 7.808, 18.53], [5.452, 6.148, 14.467]]}, "run_times": ["melt and quench of 2 cells with the learned potential PET-MAD, 64 runs (155 atoms): 2,238 to 5,243 s each on 4 vCPUs (AMD EPYC, Intel Xeon).", "r²SCAN relaxation, 128 runs (155 atoms): 98 to 640 s each on 16 vCPUs (AMD EPYC, Intel Xeon).", "HSE06 single point, 4 runs (155 atoms): 400 to 647 s each on 16 vCPUs (AMD EPYC)."]}